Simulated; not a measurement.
{"formula": "La2Ni3RhSi4", "space_group": "P-4m2", "property": "plasma frequency and Fermi velocity", "method": {"name": "r²SCAN", "program": "The DFT code and BoltzTraP2 26.3.1", "known_error": "In our tests on 28 metals, its plasma frequencies missed the measured ones by 13% in the median and were mostly too high, most of all in the magnets Fe and FeSn, at 1.7 and 2.6 times the measured."}, "notes": ["BoltzTraP2 interpolated the bands from 8846 irreducible k-points. The sums over the Fermi surface are at 300 K, without spin–orbit coupling. The plasma frequency is Drude's, unscreened. All electrons are taken to have one mean free path λ, which isn't calculated. Correlations that make electrons heavier are left out.", "These are the figures of the magnetic order that is given, and can change much with that order."], "caution": "The crystal's structure or ground state is in some doubt; see the notes after the results.", "structure": {"cell": {"a": 4.072, "c": 9.882}, "sites": [["La", "2g", 0, 0.5, 0.2587], ["Ni", "1a", 0, 0, 0], ["Ni", "2g", 0, 0.5, 0.6199], ["Rh", "1b", 0.5, 0.5, 0], ["Si", "1c", 0.5, 0.5, 0.5], ["Si", "1d", 0, 0, 0.5], ["Si", "2g", 0, 0.5, 0.8709]], "relaxed_in": "r²SCAN", "starting_structure": "a calculated one from the Alexandria database"}, "values": {"plasma_frequency_eV": 3.32, "rms_fermi_velocity_1e5_m_per_s": 3.76, "resistivity_times_mean_free_path_1e-16_ohm_m2": 18.0, "lowest_plasma_frequency_eV": 2.17, "highest_plasma_frequency_eV": 3.76, "resistivity_times_mean_free_path_along_best_axis_1e-16_ohm_m2": 14.2, "resistivity_times_mean_free_path_along_worst_axis_1e-16_ohm_m2": 38.1}, "ground_state": {"method": "r²SCAN", "program": "dft", "energy_above_hull_meV_per_atom": 17, "magnetic_order": "antiferromagnetic", "kind_of_order_is_decided_in_this_method": false}, "notes_on_the_results": {"notes": ["The plasma frequency is 3.76 eV in the ab plane and 2.17 along c, with a root mean square of 3.32. On their own k-mesh, these sums have 0.49 states per eV and atom at the Fermi level.", "The resistivity times λ is 14.2 × 10⁻¹⁶ Ω m² in the ab plane and 38.1 along c, with a harmonic mean of 18.0.", "The remaining notes are on the crystal's structure and ground state.", "The magnetic order is undecided, since the lowest states are too close to rank with confidence. DFT often gives a metal weak moments that the real one lacks, so this one's may not be real."]}, "run_times": {"this_property": ["r²SCAN single point with band energies, 47 runs (20 atoms, 288 k-points, spin-polarised): from 71 s (bands at 30 k-points) to 3.7 min (bands at 320 k-points) on 16 vCPUs, summing to 1.9 h.", "BoltzTraP2, band interpolation and Boltzmann transport, 6 runs (20 atoms): from 4 s (18 bands, 30 irreducible k-points) to 99 s (20 bands, 3,159 irreducible k-points) on 4 vCPUs, summing to 2.3 min.", "BoltzTraP2, band interpolation and Boltzmann transport (20 atoms, 20 bands, 8,846 irreducible k-points): 8.7 min on 32 vCPUs (AMD EPYC).", "Together these used 34 vCPU-hours."]}}